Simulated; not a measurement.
{"formula": "Rb2WCl2F4", "space_group": "C2/m", "property": "effective masses", "method": {"name": "r²SCAN+U without spin–orbit coupling or phonons, as the bare bands' conductivity masses, averaged over each edge's carriers at 300 K", "program": "The DFT code and BoltzTraP2 26.3.1"}, "notes": ["A carrier's mass is the harmonic mean over directions.", "The distance to the next band is the least at one k-point, among the states within 0.1 eV of the edge.", "Spin–orbit coupling on its heavy atoms can change the masses markedly.", "The moments are held in their order, which a real crystal may have lost at 300 K. Another order, even of nearly the same energy, can halve or double a heavy mass.", "Values are capped at 50 mₑ. A heavier mass is only rough, and the interpolation's noise can make it far too light.", "These masses can depend strongly on the U, and with the same U two codes differed by a quarter in one of our tests. Real carriers in such a crystal may hop as small polarons, which are left out.", "The remaining notes are on the crystal's structure and ground state.", "The gap in r²SCAN+U may be too narrow, but a U on Mo or W can also open a gap in a crystal that is really a metal.", "The magnetic orders were compared without spin–orbit coupling, which is strong on W, and can change which is lowest.", "r²SCAN+U can choose the wrong magnetic order, or give one to a crystal that really has none."], "caution": "Some of these results are doubtful; see the notes after them.", "structure": {"cell": {"a": 12.167, "b": 6.243, "c": 5.169, "beta": 93.28}, "sites": [["Rb", "4i", 0.3598, 0, 0.3432], ["W", "2a", 0, 0, 0], ["Cl", "4i", 0.1826, 0, 0.823], ["F", "8j", 0.0496, 0.2266, 0.2397]], "relaxed_in": "r²SCAN+U (U = 3 eV on W)", "starting_structure": "a calculated one from the Alexandria database"}, "values": {"electron_mass_mₑ": 18, "electron_masses_by_direction_mₑ": {"along b": 6.1, "along c": "over 50", "normal to the bc plane": "over 50"}, "electron_density_of_states_mass_mₑ": 14, "effective_density_of_conduction_states_at_300_K_per_cm3": 1.3e+21, "distance_to_the_next_conduction_band_of_its_spin_eV": 0.97, "hole_mass_mₑ": 24, "hole_masses_by_direction_mₑ": {"along b": 10, "along c": 35, "normal to the bc plane": "over 50"}, "hole_density_of_states_mass_mₑ": 11, "effective_density_of_valence_states_at_300_K_per_cm3": 9.4e+20, "distance_to_the_next_valence_band_of_its_spin_eV": 0.0}, "ground_state": {"method": "r²SCAN+U", "program": "dft", "energy_above_hull_meV_per_atom": 0, "magnetic_order": "antiferromagnetic", "kind_of_order_is_decided_in_this_method": false}, "notes_on_the_results": {"notes": ["Electrons: 6.06 mₑ along b, 610 along c and 9400 normal to the bc plane, with a harmonic mean of 18.0. Their density-of-states mass, with all bands and valleys, is 14.0 mₑ. At the edge's own wavevector, the next band of its spin lies 0.97 eV higher. Among the states within 0.1 eV of the edge, that vertical distance is no smaller.", "Holes: 10.4 mₑ along b, 35.1 along c and 650 normal to the bc plane, with a harmonic mean of 23.8. Their density-of-states mass, with all bands and valleys, is 11.2 mₑ. At the edge's own wavevector, the next band of its spin lies 0.14 eV lower. Among the states within 0.1 eV of the edge, that vertical distance falls to zero.", "The magnetic cell is twice as large as the crystal's primitive cell. That folds the bands, so the next band can be the same one, brought from another wavevector.", "The remaining notes are on the crystal's structure and ground state.", "The magnetic order is undecided, since the lowest states are too close to rank with confidence.", "The gap depends on the order: in r²SCAN+U and on the same k-points, another state, with a net moment of 2.0 μB per formula unit, has a gap that is 0.12 eV narrower."], "on_the_method": {"known_error": "We have no test on magnets or on bands as narrow as its electrons' and holes', whose masses depend strongly on the functional and the U, and whose real carriers often hop as small polarons."}}, "run_times": {"this_property": ["r²SCAN+U single point with band energies, 4 runs (18 atoms, 96 k-points, spin-polarised): from 11 s (bands at 45 k-points) to 34 s (bands at 320 k-points) on 16 vCPUs (AMD EPYC), summing to 1.7 min.", "BoltzTraP2, band interpolation and Boltzmann transport (18 atoms, 6 bands, 183 irreducible k-points): 3 s on 4 vCPUs (Intel Xeon).", "Together these used 27 vCPU-minutes."]}}